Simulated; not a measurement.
{"material": "amorphous Al₂O₃ on Si", "family": "amorphous oxides melted in DFT on cubic channels", "design": {"channel": "Si", "host": "Al", "guest": null, "share": 0.2, "nitrogen": 0}, "what": "one periodic stack of amorphous Al₂O₃ and Si(001), with two interfaces", "formula": "Al54O97Si88", "method": "A stack is periodic, with two abrupt interfaces on Si(001), and has no native oxide, interlayer, hydrogen or fixed charge. The insulator has just enough extra anions to take the electrons of the faces' cut bonds. The insulator was first melted and quenched between the faces by the learned potential PET-MAD. It was melted again by Langevin dynamics in r²SCAN (420 eV, Γ point, steps of 3 fs, every mass set to 25 u), for 3.6 ps at 4500 K, and cooled over 8.1 ps. The channel was held as the potential had left it, and its outer three planes were freed below 1100 K. Then r²SCAN relaxed it for up to about eight steps at one k-point, with the channel's inner planes held, and lined up the two sides by the potentials at their atoms. The insulator's edges are medians over 6 cells of the glass alone, which PET-MAD quenched and r²SCAN relaxed. They are from PBE0 with 1/ε∞ of exact exchange, in one snapshot of PET-MAD's zero-point and 300 K vibrations. The channel's edges are HSE06's at r²SCAN's lattice, with the valence edge raised as spin–orbit coupling raises r²SCAN's. The code is our DFT code, but for the channel's lattice and spin–orbit shift and the glass's ε∞, which are VASP's.", "check_against_measurements": {"summary": "This method failed its check, on eight pairs whose measured values were already known, all by internal photoemission in one group. The insulator's conduction edge over the channel's valence edge was 0.46 eV off about its mean miss (root mean square), where 0.35 was asked. The same stacks gave about 0.6 without the DFT melt, and one value for every pair would give 0.22. The edge lay 0.4 eV too low on silicon, on average, with ZrO₂'s 0.9 eV too low, and 0.4 eV too high on Ge and GaAs. Barriers for holes weren't scored. The channel's gap, which the barrier for electrons subtracts, is unchecked, as are the density, the permittivity and the bonds.", "properties": {}}, "caveats": ["The channel's faces keep much of the shape that the potential gave them. In trials, about three quarters of silicon's bonds to the insulator outlasted the DFT melt, and a third of Ge's and GaAs's. A silica-rich glass may melt only in part, as half or more of a silica layer's bonds outlasted it too.", "A stack has a gap if r²SCAN gives it over 0.3 eV at its one k-point. The others are averaged in, and the mean is unsound if they are the majority.", "By our own rule, a cell is partly crystallised if its cations' strongest Bragg peak is over half a perfect crystal's. Glassy ones have 0.15 to 0.4 of it, and some lie between.", "The hybrid's gaps of these glasses can miss those of real films by about 2 eV either way. Silica's is 9.9 eV against a measured 8.9 (Afanas'ev and Stesmans, 2000)."], "against_photoemission": "In this design's mean, the insulator's conduction edge over the channel's valence edge is 0.46 eV below the median of 4 series of measurements (whose values span 0.6 eV), and the barrier for holes is 1.09 eV above the median of 6 series of measurements (whose values span 1.0 eV). Without the DFT melt, the insulator's conduction edge over the channel's valence edge is 1.12 eV below the median of 4 series of measurements (whose values span 0.6 eV), and the barrier for holes is 1.76 eV above the median of 6 series of measurements (whose values span 1.0 eV).", "this_stack": {"electron_barrier_ev": 0.936, "hole_barrier_ev": null, "r2scan_gap_at_one_k_point_ev": 0.941}, "mean_of_all_stacks": {"electron_barrier_ev": 1.792, "hole_barrier_ev": null, "percent_with_a_gap": 70.0}, "partly_crystallised": false, "strongest_bragg_peak_of_the_cations": 0.309, "mean_atom_of_the_channel_faces": {"bonds_to_insulator_anions": 2.0, "bonds_to_insulator_cations": 0.0, "bonds_along_the_face": 0.0, "share_with_under_four_bonds": 0.0}, "largest_force_left_ev_angstrom": 0.12, "without_the_dft_melt": {"electron_barrier_ev": null, "hole_barrier_ev": null, "why_null": "On silicon, melts by this potential put the conduction edges of Al₂O₃, AlN and ZrO₂ 0.9 to 1.7 eV below those from internal photoemission, so such melts' barriers are left null where the cations are mostly Al or mostly Zr."}, "share_of_face_bonds_that_outlasted_the_dft_melt": 0.68, "share_of_insulator_bonds_that_outlasted_it": 0.13, "oxygen_oxygen_bonds": 0, "structure_from_learned_potential": {"lattice_angstrom": [[10.88, 0.0, 0.0], [0.0, 10.88, 0.0], [0.0, 0.0, 32.014]], "sites_fractional": [["Si", 0.0281, 0.0153, 0.4242], ["Si", 0.2107, 0.2443, 0.4251], ["Si", 0.0227, 0.5259, 0.4225], ["Si", 0.235, 0.7306, 0.4261], ["Si", 0.5176, 0.0248, 0.4088], ["Si", 0.7238, 0.2199, 0.4277], ["Si", 0.5413, 0.5216, 0.4305], ["Si", 0.7374, 0.7437, 0.4285], ["Si", 0.1192, 0.381, 0.3787], ["Si", 0.361, 0.1398, 0.3823], ["Si", 0.1329, 0.8735, 0.3821], ["Si", 0.381, 0.6168, 0.3872], ["Si", 0.6333, 0.3759, 0.3856], ["Si", 0.8755, 0.1217, 0.3852], ["Si", 0.6279, 0.8675, 0.38], ["Si", 0.8763, 0.6351, 0.3838], ["Si", 0.9941, 0.2487, 0.3399], ["Si", 0.2517, 0.001, 0.3395], ["Si", 0.0017, 0.7542, 0.34], ["Si", 0.2559, 0.5012, 0.3403], ["Si", 0.5033, 0.2566, 0.3413], ["Si", 0.7529, 0.0014, 0.34], ["Si", 0.4947, 0.7443, 0.3406], ["Si", 0.7545, 0.5019, 0.3414], ["Si", 0.125, 0.125, 0.2974], ["Si", 0.375, 0.375, 0.2974], ["Si", 0.125, 0.625, 0.2974], ["Si", 0.375, 0.875, 0.2974], ["Si", 0.625, 0.125, 0.2974], ["Si", 0.875, 0.375, 0.2974], ["Si", 0.625, 0.625, 0.2974], ["Si", 0.875, 0.875, 0.2974], ["Si", 0.0, 0.0, 0.2549], ["Si", 0.25, 0.25, 0.2549], ["Si", 0.0, 0.5, 0.2549], ["Si", 0.25, 0.75, 0.2549], ["Si", 0.5, 0.0, 0.2549], ["Si", 0.75, 0.25, 0.2549], ["Si", 0.5, 0.5, 0.2549], ["Si", 0.75, 0.75, 0.2549], ["Si", 0.125, 0.375, 0.2124], ["Si", 0.375, 0.125, 0.2124], ["Si", 0.125, 0.875, 0.2124], ["Si", 0.375, 0.625, 0.2124], ["Si", 0.625, 0.375, 0.2124], ["Si", 0.875, 0.125, 0.2124], ["Si", 0.625, 0.875, 0.2124], ["Si", 0.875, 0.625, 0.2124], ["Si", 0.0, 0.25, 0.1699], ["Si", 0.25, 0.0, 0.1699], ["Si", 0.0, 0.75, 0.1699], ["Si", 0.25, 0.5, 0.1699], ["Si", 0.5, 0.25, 0.1699], ["Si", 0.75, 0.0, 0.1699], ["Si", 0.5, 0.75, 0.1699], ["Si", 0.75, 0.5, 0.1699], ["Si", 0.125, 0.125, 0.1274], ["Si", 0.375, 0.375, 0.1274], ["Si", 0.125, 0.625, 0.1274], ["Si", 0.375, 0.875, 0.1274], ["Si", 0.625, 0.125, 0.1274], ["Si", 0.875, 0.375, 0.1274], ["Si", 0.625, 0.625, 0.1274], ["Si", 0.875, 0.875, 0.1274], ["Si", 0.9993, 0.9982, 0.0835], ["Si", 0.2487, 0.2572, 0.0851], ["Si", 0.0054, 0.4946, 0.0846], ["Si", 0.253, 0.7524, 0.0835], ["Si", 0.5002, 0.9989, 0.0847], ["Si", 0.7534, 0.2523, 0.0842], ["Si", 0.5, 0.5015, 0.0837], ["Si", 0.7502, 0.7554, 0.0849], ["Si", 0.1367, 0.383, 0.0378], ["Si", 0.3785, 0.1349, 0.0455], ["Si", 0.1323, 0.881, 0.04], ["Si", 0.385, 0.6341, 0.0397], ["Si", 0.6355, 0.385, 0.0417], ["Si", 0.8781, 0.1281, 0.0405], ["Si", 0.631, 0.8834, 0.0403], ["Si", 0.885, 0.6304, 0.0465], ["Si", 0.0298, 0.2285, 0.0001], ["Si", 0.2436, 0.0323, 0.0007], ["Si", 0.0203, 0.733, 0.0018], ["Si", 0.2416, 0.5416, 0.9941], ["Si", 0.5154, 0.2473, 0.0034], ["Si", 0.722, 0.0397, 0.9972], ["Si", 0.5346, 0.7373, 0.997], ["Si", 0.7478, 0.5349, 0.0015], ["O", 0.7548, 0.8905, 0.7327], ["O", 0.9789, 0.2983, 0.8178], ["O", 0.133, 0.1262, 0.9868], ["O", 0.5357, 0.9735, 0.8917], ["O", 0.5354, 0.737, 0.7565], ["O", 0.3091, 0.5597, 0.499], ["O", 0.4199, 0.9967, 0.7981], ["O", 0.8227, 0.4961, 0.9571], ["O", 0.5921, 0.7972, 0.8379], ["O", 0.7781, 0.8071, 0.4716], ["Al", 0.4165, 0.9165, 0.9274], ["Al", 0.7482, 0.7512, 0.847], ["O", 0.1206, 0.9224, 0.8208], ["O", 0.3807, 0.768, 0.8105], ["Al", 0.5364, 0.6648, 0.8077], ["Al", 0.4564, 0.8968, 0.8454], ["O", 0.1922, 0.2295, 0.5688], ["O", 0.3721, 0.3812, 0.5397], ["Al", 0.9002, 0.9777, 0.58], ["Al", 0.7247, 0.5588, 0.5694], ["Al", 0.3796, 0.3842, 0.8299], ["O", 0.8409, 0.3792, 0.8891], ["O", 0.2145, 0.4658, 0.8281], ["O", 0.541, 0.0922, 0.6339], ["O", 0.27, 0.3415, 0.698], ["O", 0.3072, 0.5217, 0.9471], ["O", 0.6333, 0.7132, 0.6751], ["O", 0.9312, 0.0793, 0.6741], ["Al", 0.0357, 0.2489, 0.5714], ["O", 0.9415, 0.5444, 0.8186], ["O", 0.4425, 0.7581, 0.618], ["Al", 0.5323, 0.7803, 0.5734], ["Al", 0.7831, 0.1265, 0.6535], ["O", 0.7796, 0.5384, 0.623], ["Al", 0.6186, 0.0433, 0.5889], ["Al", 0.9516, 0.4115, 0.9298], ["O", 0.4823, 0.7937, 0.9539], ["O", 0.4523, 0.314, 0.9644], ["O", 0.9969, 0.3761, 0.6057], ["Al", 0.9442, 0.4336, 0.5141], ["O", 0.2317, 0.6632, 0.8676], ["O", 0.011, 0.9279, 0.735], ["O", 0.7541, 0.2467, 0.4757], ["O", 0.5862, 0.4816, 0.9101], ["O", 0.613, 0.1147, 0.4319], ["O", 0.6828, 0.7116, 0.5874], ["Al", 0.1061, 0.4937, 0.5911], ["Al", 0.2413, 0.4191, 0.5069], ["O", 0.8863, 0.8057, 0.8179], ["O", 0.4835, 0.2499, 0.8291], ["Al", 0.5231, 0.0702, 0.6868], ["O", 0.8817, 0.7528, 0.6656], ["O", 0.1354, 0.6799, 0.691], ["Al", 0.8672, 0.4092, 0.6361], ["O", 0.1233, 0.1271, 0.4355], ["Al", 0.285, 0.6224, 0.814], ["O", 0.466, 0.6792, 0.536], ["O", 0.3376, 0.3098, 0.7786], ["O", 0.4116, 0.1428, 0.7211], ["O", 0.5274, 0.4666, 0.4765], ["Al", 0.3084, 0.7134, 0.515], ["Al", 0.7393, 0.5086, 0.908], ["O", 0.1882, 0.1105, 0.662], ["O", 0.9199, 0.2783, 0.5332], ["O", 0.0757, 0.4745, 0.9057], ["Al", 0.4455, 0.4289, 0.9278], ["O", 0.6426, 0.6342, 0.9853], ["O", 0.2013, 0.7551, 0.5515], ["O", 0.7959, 0.885, 0.8818], ["O", 0.4388, 0.538, 0.8195], ["O", 0.6957, 0.6052, 0.815], ["O", 0.5609, 0.9285, 0.5594], ["O", 0.9317, 0.7756, 0.9642], ["O", 0.8352, 0.4249, 0.7542], ["Al", 0.4872, 0.664, 0.6555], ["O", 0.6831, 0.11, 0.6982], ["Al", 0.7232, 0.0503, 0.7476], ["Al", 0.6014, 0.3146, 0.5976], ["Al", 0.2539, 0.1731, 0.706], ["O", 0.9695, 0.4516, 0.4618], ["O", 0.6354, 0.6378, 0.4364], ["Al", 0.4157, 0.8635, 0.7624], ["O", 0.2942, 0.7921, 0.4672], ["O", 0.3194, 0.9931, 0.96], ["O", 0.6132, 0.1415, 0.9882], ["Al", 0.8681, 0.2333, 0.86], ["Al", 0.0614, 0.0485, 0.6384], ["O", 0.3263, 0.8893, 0.8811], ["Al", 0.3146, 0.3149, 0.584], ["O", 0.3037, 0.5787, 0.7536], ["Al", 0.6359, 0.2087, 0.8284], ["O", 0.6546, 0.1936, 0.5632], ["O", 0.9713, 0.2667, 0.7245], ["O", 0.1342, 0.6934, 0.7899], ["O", 0.9849, 0.9536, 0.4669], ["Al", 0.7829, 0.1877, 0.5246], ["O", 0.9822, 0.1159, 0.5947], ["O", 0.5965, 0.4581, 0.5674], ["O", 0.9193, 0.6789, 0.7431], ["O", 0.9706, 0.2803, 0.9577], ["O", 0.8626, 0.1096, 0.7645], ["Al", 0.6211, 0.8095, 0.7189], ["Al", 0.2618, 0.4223, 0.7476], ["Al", 0.7528, 0.6942, 0.6379], ["O", 0.1257, 0.6355, 0.9841], ["O", 0.6151, 0.1223, 0.7807], ["Al", 0.0702, 0.7839, 0.578], ["Al", 0.9923, 0.1015, 0.726], ["Al", 0.6967, 0.0077, 0.8999], ["O", 0.8256, 0.0312, 0.5306], ["O", 0.1247, 0.6295, 0.4371], ["Al", 0.2242, 0.514, 0.8937], ["O", 0.1017, 0.4528, 0.5366], ["O", 0.9387, 0.0895, 0.8572], ["Al", 0.1855, 0.8214, 0.8646], ["Al", 0.9727, 0.4288, 0.7245], ["O", 0.7535, 0.3158, 0.8149], ["O", 0.2628, 0.8529, 0.7427], ["O", 0.1555, 0.1039, 0.7458], ["O", 0.7547, 0.9988, 0.9503], ["O", 0.0999, 0.4449, 0.7573], ["Al", 0.8768, 0.8981, 0.5007], ["Al", 0.9729, 0.6876, 0.7938], ["Al", 0.1479, 0.9485, 0.7667], ["O", 0.937, 0.8391, 0.5491], ["O", 0.4437, 0.3171, 0.6202], ["O", 0.802, 0.6561, 0.8911], ["O", 0.0464, 0.6379, 0.6077], ["Al", 0.4412, 0.1616, 0.7798], ["O", 0.7535, 0.2878, 0.6347], ["O", 0.2453, 0.4428, 0.6142], ["O", 0.7144, 0.149, 0.8711], ["Al", 0.0634, 0.4349, 0.8132], ["O", 0.9549, 0.492, 0.6753], ["Al", 0.2018, 0.697, 0.7384], ["Al", 0.351, 0.414, 0.6557], ["Al", 0.8959, 0.7827, 0.9129], ["O", 0.2408, 0.3145, 0.4674], ["Al", 0.7933, 0.4824, 0.804], ["Al", 0.4653, 0.5121, 0.5242], ["Al", 0.0103, 0.6457, 0.6623], ["Al", 0.8786, 0.2708, 0.7738], ["O", 0.7678, 0.0106, 0.6135], ["O", 0.3491, 0.4018, 0.8844], ["O", 0.0336, 0.8341, 0.8868], ["O", 0.4373, 0.5309, 0.6743], ["O", 0.8418, 0.5313, 0.5366], ["O", 0.5094, 0.9259, 0.7143], ["Al", 0.9642, 0.9364, 0.8477], ["O", 0.0364, 0.9041, 0.6149], ["Al", 0.8998, 0.819, 0.719]]}, "structure_after_r2scan_melt": {"lattice_angstrom": [[10.88, 0.0, 0.0], [0.0, 10.88, 0.0], [0.0, 0.0, 32.014]], "sites_fractional": [["Si", 0.0237, 0.0054, 0.4245], ["Si", 0.2217, 0.2256, 0.4282], ["Si", 0.0199, 0.5181, 0.4308], ["Si", 0.2358, 0.7192, 0.4304], ["Si", 0.5094, 0.0077, 0.4196], ["Si", 0.714, 0.221, 0.4276], ["Si", 0.5314, 0.5021, 0.4254], ["Si", 0.7187, 0.7286, 0.4244], ["Si", 0.1224, 0.3741, 0.3862], ["Si", 0.3677, 0.1256, 0.3823], ["Si", 0.1316, 0.8618, 0.3839], ["Si", 0.3755, 0.6119, 0.3873], ["Si", 0.6353, 0.3671, 0.3809], ["Si", 0.8714, 0.116, 0.3877], ["Si", 0.6201, 0.8656, 0.3803], ["Si", 0.8755, 0.625, 0.3873], ["Si", 0.9974, 0.2442, 0.3423], ["Si", 0.2496, 0.9935, 0.3395], ["Si", 0.9968, 0.7476, 0.3414], ["Si", 0.2485, 0.4956, 0.3422], ["Si", 0.4952, 0.2519, 0.3398], ["Si", 0.7476, 0.9968, 0.3409], ["Si", 0.4904, 0.7438, 0.3397], ["Si", 0.7565, 0.4993, 0.3413], ["Si", 0.125, 0.125, 0.2974], ["Si", 0.375, 0.375, 0.2974], ["Si", 0.125, 0.625, 0.2974], ["Si", 0.375, 0.875, 0.2974], ["Si", 0.625, 0.125, 0.2974], ["Si", 0.875, 0.375, 0.2974], ["Si", 0.625, 0.625, 0.2974], ["Si", 0.875, 0.875, 0.2974], ["Si", 0.0, 0.0, 0.2549], ["Si", 0.25, 0.25, 0.2549], ["Si", 0.0, 0.5, 0.2549], ["Si", 0.25, 0.75, 0.2549], ["Si", 0.5, 0.0, 0.2549], ["Si", 0.75, 0.25, 0.2549], ["Si", 0.5, 0.5, 0.2549], ["Si", 0.75, 0.75, 0.2549], ["Si", 0.125, 0.375, 0.2124], ["Si", 0.375, 0.125, 0.2124], ["Si", 0.125, 0.875, 0.2124], ["Si", 0.375, 0.625, 0.2124], ["Si", 0.625, 0.375, 0.2124], ["Si", 0.875, 0.125, 0.2124], ["Si", 0.625, 0.875, 0.2124], ["Si", 0.875, 0.625, 0.2124], ["Si", 0.0, 0.25, 0.1699], ["Si", 0.25, 0.0, 0.1699], ["Si", 0.0, 0.75, 0.1699], ["Si", 0.25, 0.5, 0.1699], ["Si", 0.5, 0.25, 0.1699], ["Si", 0.75, 0.0, 0.1699], ["Si", 0.5, 0.75, 0.1699], ["Si", 0.75, 0.5, 0.1699], ["Si", 0.125, 0.125, 0.1274], ["Si", 0.375, 0.375, 0.1274], ["Si", 0.125, 0.625, 0.1274], ["Si", 0.375, 0.875, 0.1274], ["Si", 0.625, 0.125, 0.1274], ["Si", 0.875, 0.375, 0.1274], ["Si", 0.625, 0.625, 0.1274], ["Si", 0.875, 0.875, 0.1274], ["Si", 0.0033, 0.9987, 0.0795], ["Si", 0.2479, 0.2549, 0.0849], ["Si", 0.9949, 0.5031, 0.0841], ["Si", 0.2502, 0.7524, 0.0817], ["Si", 0.4968, 0.0, 0.0847], ["Si", 0.7549, 0.2533, 0.0824], ["Si", 0.5005, 0.4978, 0.0837], ["Si", 0.7476, 0.7528, 0.0847], ["Si", 0.1267, 0.3831, 0.0421], ["Si", 0.3837, 0.1378, 0.0429], ["Si", 0.144, 0.8856, 0.0347], ["Si", 0.3785, 0.6241, 0.0402], ["Si", 0.6404, 0.3879, 0.0398], ["Si", 0.876, 0.128, 0.0357], ["Si", 0.623, 0.8842, 0.0422], ["Si", 0.8808, 0.6405, 0.042], ["Si", 0.0334, 0.2376, 0.9971], ["Si", 0.2527, 0.0462, 0.9938], ["Si", 0.0246, 0.7439, 0.9986], ["Si", 0.2248, 0.5333, 0.9976], ["Si", 0.5249, 0.246, 0.0016], ["Si", 0.7187, 0.0285, 0.9962], ["Si", 0.5175, 0.7411, 0.0006], ["Si", 0.7359, 0.5475, 0.9974], ["O", 0.5523, 0.032, 0.6864], ["O", 0.3956, 0.1105, 0.8506], ["O", 0.1329, 0.131, 0.9847], ["O", 0.723, 0.4518, 0.6207], ["O", 0.1803, 0.6542, 0.832], ["O", 0.614, 0.4071, 0.7115], ["O", 0.6908, 0.4209, 0.8056], ["O", 0.7539, 0.55, 0.8662], ["O", 0.7297, 0.8002, 0.894], ["O", 0.7681, 0.7981, 0.466], ["Al", 0.3696, 0.8858, 0.9236], ["Al", 0.1119, 0.9354, 0.8808], ["O", 0.6122, 0.8522, 0.8199], ["O", 0.5931, 0.8021, 0.7469], ["Al", 0.7379, 0.8362, 0.7735], ["Al", 0.396, 0.1829, 0.7997], ["O", 0.7114, 0.2786, 0.4751], ["O", 0.9375, 0.0608, 0.5473], ["Al", 0.2978, 0.1991, 0.5228], ["Al", 0.5122, 0.044, 0.5461], ["Al", 0.5049, 0.7288, 0.7899], ["O", 0.2631, 0.2964, 0.9021], ["O", 0.1513, 0.0915, 0.8727], ["O", 0.7852, 0.2186, 0.5774], ["O", 0.7138, 0.9838, 0.6124], ["O", 0.0187, 0.3099, 0.9529], ["O", 0.8981, 0.0743, 0.6993], ["O", 0.7795, 0.7018, 0.8028], ["Al", 0.7433, 0.3678, 0.5728], ["O", 0.8221, 0.4968, 0.7479], ["O", 0.8659, 0.4734, 0.5609], ["Al", 0.2402, 0.9265, 0.569], ["Al", 0.8928, 0.0969, 0.7601], ["O", 0.7589, 0.7112, 0.6002], ["Al", 0.5674, 0.3128, 0.4968], ["Al", 0.6862, 0.7185, 0.8486], ["O", 0.4413, 0.8028, 0.962], ["O", 0.6203, 0.6398, 0.9829], ["O", 0.0701, 0.3096, 0.5596], ["Al", 0.0541, 0.1507, 0.5736], ["O", 0.0627, 0.5266, 0.7249], ["O", 0.4218, 0.6444, 0.6573], ["O", 0.132, 0.5252, 0.5448], ["O", 0.2572, 0.4732, 0.9483], ["O", 0.4929, 0.4245, 0.4669], ["O", 0.9529, 0.1348, 0.8162], ["Al", 0.8975, 0.7926, 0.591], ["Al", 0.1981, 0.4076, 0.5775], ["O", 0.2335, 0.8473, 0.8981], ["O", 0.3325, 0.4337, 0.7026], ["Al", 0.9172, 0.4922, 0.7028], ["O", 0.0569, 0.0281, 0.7573], ["O", 0.295, 0.0497, 0.7102], ["Al", 0.1292, 0.6762, 0.5647], ["O", 0.1214, 0.1155, 0.4343], ["Al", 0.9856, 0.99, 0.6605], ["O", 0.5102, 0.8346, 0.6061], ["O", 0.4964, 0.4249, 0.8848], ["O", 0.1253, 0.2666, 0.7183], ["O", 0.5576, 0.7754, 0.5162], ["Al", 0.8288, 0.2209, 0.6892], ["Al", 0.4538, 0.9925, 0.7254], ["O", 0.7957, 0.2302, 0.7461], ["O", 0.2785, 0.7149, 0.5763], ["O", 0.1315, 0.9167, 0.8241], ["Al", 0.1311, 0.3788, 0.9232], ["O", 0.8092, 0.5108, 0.9543], ["O", 0.4649, 0.183, 0.5185], ["O", 0.4616, 0.6169, 0.7499], ["O", 0.5553, 0.6296, 0.8322], ["O", 0.6911, 0.22, 0.6573], ["O", 0.4574, 0.9554, 0.4632], ["O", 0.9597, 0.8105, 0.9592], ["O", 0.878, 0.8104, 0.7307], ["Al", 0.8283, 0.7558, 0.6805], ["O", 0.4696, 0.047, 0.7785], ["Al", 0.6106, 0.0867, 0.6409], ["Al", 0.6968, 0.8452, 0.5118], ["Al", 0.476, 0.2957, 0.5833], ["O", 0.975, 0.4545, 0.4752], ["O", 0.6214, 0.6193, 0.438], ["Al", 0.0348, 0.8643, 0.7395], ["O", 0.2943, 0.7645, 0.4754], ["O", 0.3155, 0.0401, 0.9428], ["O", 0.616, 0.1358, 0.9848], ["Al", 0.3956, 0.4629, 0.7539], ["Al", 0.3683, 0.4852, 0.6525], ["O", 0.4966, 0.9224, 0.8894], ["Al", 0.7798, 0.0675, 0.5652], ["O", 0.3808, 0.8301, 0.8092], ["Al", 0.1104, 0.0827, 0.8161], ["O", 0.2009, 0.0901, 0.5533], ["O", 0.0448, 0.0833, 0.6231], ["O", 0.0998, 0.9028, 0.6902], ["O", 0.9945, 0.9385, 0.4682], ["Al", 0.9978, 0.4384, 0.5284], ["O", 0.5928, 0.3623, 0.5504], ["O", 0.4857, 0.3796, 0.6325], ["O", 0.0964, 0.8486, 0.5515], ["O", 0.7349, 0.9621, 0.9506], ["O", 0.0297, 0.471, 0.892], ["Al", 0.2617, 0.916, 0.6792], ["Al", 0.2232, 0.7941, 0.8107], ["Al", 0.1115, 0.5881, 0.7755], ["O", 0.1168, 0.6303, 0.9818], ["O", 0.1344, 0.7551, 0.7627], ["Al", 0.4218, 0.8373, 0.4963], ["Al", 0.2925, 0.1383, 0.8938], ["Al", 0.6571, 0.948, 0.9035], ["O", 0.6107, 0.1127, 0.4326], ["O", 0.1228, 0.6234, 0.443], ["Al", 0.8723, 0.5374, 0.9064], ["O", 0.3251, 0.3167, 0.5629], ["O", 0.8137, 0.9746, 0.788], ["Al", 0.85, 0.0275, 0.8431], ["Al", 0.3778, 0.7587, 0.6162], ["O", 0.393, 0.8436, 0.7046], ["O", 0.9462, 0.9367, 0.8807], ["O", 0.2343, 0.4801, 0.7713], ["O", 0.7109, 0.0496, 0.8659], ["O", 0.5138, 0.1339, 0.5964], ["Al", 0.9802, 0.9235, 0.5199], ["Al", 0.8219, 0.5428, 0.8013], ["Al", 0.0543, 0.5973, 0.8577], ["O", 0.8981, 0.356, 0.6769], ["O", 0.3816, 0.9428, 0.5403], ["O", 0.9477, 0.6809, 0.8888], ["O", 0.8764, 0.6071, 0.6662], ["Al", 0.6014, 0.4767, 0.8491], ["O", 0.6628, 0.7618, 0.6732], ["O", 0.6641, 0.006, 0.5306], ["O", 0.4383, 0.3282, 0.7821], ["Al", 0.3911, 0.3867, 0.9226], ["O", 0.2361, 0.4686, 0.6242], ["Al", 0.1805, 0.4125, 0.7228], ["Al", 0.8393, 0.5655, 0.6095], ["Al", 0.8838, 0.8158, 0.9132], ["O", 0.2509, 0.2634, 0.4765], ["Al", 0.5113, 0.7231, 0.7028], ["Al", 0.6558, 0.8231, 0.6214], ["Al", 0.1808, 0.1316, 0.7366], ["Al", 0.6295, 0.3732, 0.6588], ["O", 0.9879, 0.6623, 0.5923], ["O", 0.4529, 0.3021, 0.9621], ["O", 0.985, 0.5485, 0.8104], ["O", 0.9036, 0.8582, 0.6432], ["O", 0.8483, 0.8486, 0.5417], ["O", 0.2333, 0.1555, 0.7887], ["Al", 0.4821, 0.9571, 0.8315], ["O", 0.2755, 0.8977, 0.6249], ["Al", 0.71, 0.3733, 0.7532]]}, "structure_after_r2scan": {"lattice_angstrom": [[10.88, 0.0, 0.0], [0.0, 10.88, 0.0], [0.0, 0.0, 32.014]], "sites_fractional": [["Si", 0.0203, 0.0036, 0.424], ["Si", 0.2176, 0.2214, 0.428], ["Si", 0.0189, 0.5149, 0.4321], ["Si", 0.232, 0.7185, 0.4306], ["Si", 0.5117, 0.0073, 0.4199], ["Si", 0.7126, 0.2239, 0.4278], ["Si", 0.5254, 0.5037, 0.4259], ["Si", 0.7164, 0.7271, 0.4248], ["Si", 0.1199, 0.373, 0.3867], ["Si", 0.3673, 0.1249, 0.3837], ["Si", 0.131, 0.8631, 0.3841], ["Si", 0.373, 0.6129, 0.3869], ["Si", 0.6282, 0.3697, 0.3809], ["Si", 0.8703, 0.1197, 0.3877], ["Si", 0.6192, 0.8658, 0.3792], ["Si", 0.8739, 0.6215, 0.3881], ["Si", 0.9945, 0.2476, 0.3425], ["Si", 0.2482, 0.996, 0.3404], ["Si", 0.997, 0.7457, 0.3418], ["Si", 0.2473, 0.4946, 0.3418], ["Si", 0.4954, 0.2484, 0.3401], ["Si", 0.7493, 0.9979, 0.3407], ["Si", 0.4904, 0.7415, 0.3399], ["Si", 0.7541, 0.4996, 0.3408], ["Si", 0.125, 0.125, 0.2974], ["Si", 0.375, 0.375, 0.2974], ["Si", 0.125, 0.625, 0.2974], ["Si", 0.375, 0.875, 0.2974], ["Si", 0.625, 0.125, 0.2974], ["Si", 0.875, 0.375, 0.2974], ["Si", 0.625, 0.625, 0.2974], ["Si", 0.875, 0.875, 0.2974], ["Si", 0.0, 0.0, 0.2549], ["Si", 0.25, 0.25, 0.2549], ["Si", 0.0, 0.5, 0.2549], ["Si", 0.25, 0.75, 0.2549], ["Si", 0.5, 0.0, 0.2549], ["Si", 0.75, 0.25, 0.2549], ["Si", 0.5, 0.5, 0.2549], ["Si", 0.75, 0.75, 0.2549], ["Si", 0.125, 0.375, 0.2124], ["Si", 0.375, 0.125, 0.2124], ["Si", 0.125, 0.875, 0.2124], ["Si", 0.375, 0.625, 0.2124], ["Si", 0.625, 0.375, 0.2124], ["Si", 0.875, 0.125, 0.2124], ["Si", 0.625, 0.875, 0.2124], ["Si", 0.875, 0.625, 0.2124], ["Si", 0.0, 0.25, 0.1699], ["Si", 0.25, 0.0, 0.1699], ["Si", 0.0, 0.75, 0.1699], ["Si", 0.25, 0.5, 0.1699], ["Si", 0.5, 0.25, 0.1699], ["Si", 0.75, 0.0, 0.1699], ["Si", 0.5, 0.75, 0.1699], ["Si", 0.75, 0.5, 0.1699], ["Si", 0.125, 0.125, 0.1274], ["Si", 0.375, 0.375, 0.1274], ["Si", 0.125, 0.625, 0.1274], ["Si", 0.375, 0.875, 0.1274], ["Si", 0.625, 0.125, 0.1274], ["Si", 0.875, 0.375, 0.1274], ["Si", 0.625, 0.625, 0.1274], ["Si", 0.875, 0.875, 0.1274], ["Si", 0.0011, 0.0017, 0.0809], ["Si", 0.2497, 0.2544, 0.0851], ["Si", 0.9951, 0.5029, 0.0847], ["Si", 0.2509, 0.7533, 0.0832], ["Si", 0.4974, 0.0006, 0.085], ["Si", 0.7535, 0.2522, 0.0821], ["Si", 0.4997, 0.498, 0.0835], ["Si", 0.7476, 0.7562, 0.0849], ["Si", 0.1256, 0.3818, 0.0427], ["Si", 0.3818, 0.1353, 0.0429], ["Si", 0.139, 0.8843, 0.0368], ["Si", 0.3735, 0.6238, 0.0405], ["Si", 0.6341, 0.3855, 0.0389], ["Si", 0.8746, 0.1269, 0.0352], ["Si", 0.6217, 0.8804, 0.0415], ["Si", 0.8746, 0.636, 0.0425], ["Si", 0.03, 0.2399, 0.9985], ["Si", 0.2473, 0.0441, 0.9949], ["Si", 0.0176, 0.7425, 0.0007], ["Si", 0.2187, 0.5314, 0.9981], ["Si", 0.5216, 0.2416, 0.0007], ["Si", 0.7159, 0.024, 0.9955], ["Si", 0.5117, 0.7381, 0.0005], ["Si", 0.7301, 0.5438, 0.9971], ["O", 0.5366, 0.0399, 0.6859], ["O", 0.386, 0.1106, 0.8517], ["O", 0.1329, 0.1349, 0.9846], ["O", 0.711, 0.456, 0.6208], ["O", 0.168, 0.6552, 0.8319], ["O", 0.6032, 0.412, 0.7119], ["O", 0.6781, 0.4263, 0.8056], ["O", 0.7476, 0.5463, 0.8657], ["O", 0.7167, 0.7986, 0.8945], ["O", 0.7557, 0.8044, 0.4659], ["Al", 0.3606, 0.8845, 0.9245], ["Al", 0.1003, 0.9331, 0.8818], ["O", 0.5978, 0.8526, 0.8208], ["O", 0.5872, 0.7961, 0.7478], ["Al", 0.7305, 0.8348, 0.7725], ["Al", 0.3797, 0.1865, 0.8009], ["O", 0.704, 0.2785, 0.476], ["O", 0.9322, 0.0692, 0.5464], ["Al", 0.2893, 0.2016, 0.5232], ["Al", 0.5008, 0.0486, 0.5458], ["Al", 0.4938, 0.7307, 0.7912], ["O", 0.255, 0.2951, 0.9026], ["O", 0.137, 0.0924, 0.8755], ["O", 0.7705, 0.2181, 0.5783], ["O", 0.7032, 0.9875, 0.6133], ["O", 0.0146, 0.3115, 0.954], ["O", 0.8844, 0.0774, 0.6996], ["O", 0.7724, 0.7061, 0.8045], ["Al", 0.733, 0.3684, 0.5733], ["O", 0.8132, 0.4991, 0.7493], ["O", 0.8554, 0.4726, 0.5613], ["Al", 0.2338, 0.9286, 0.5693], ["Al", 0.8808, 0.1003, 0.7617], ["O", 0.7463, 0.7148, 0.6005], ["Al", 0.5581, 0.3118, 0.4972], ["Al", 0.6731, 0.7227, 0.849], ["O", 0.4363, 0.8005, 0.9619], ["O", 0.6181, 0.6402, 0.9836], ["O", 0.0621, 0.3145, 0.5609], ["Al", 0.0464, 0.1535, 0.5742], ["O", 0.0519, 0.531, 0.7243], ["O", 0.4117, 0.6506, 0.6576], ["O", 0.1206, 0.5332, 0.5452], ["O", 0.2518, 0.4713, 0.9496], ["O", 0.4868, 0.4236, 0.4671], ["O", 0.9408, 0.1329, 0.8178], ["Al", 0.8843, 0.7973, 0.5915], ["Al", 0.1901, 0.4149, 0.5767], ["O", 0.2197, 0.848, 0.9014], ["O", 0.3204, 0.4373, 0.7031], ["Al", 0.9053, 0.4963, 0.704], ["O", 0.0428, 0.0297, 0.7572], ["O", 0.2829, 0.0583, 0.7115], ["Al", 0.1193, 0.685, 0.5657], ["O", 0.1174, 0.1123, 0.4363], ["Al", 0.9721, 0.9969, 0.6608], ["O", 0.4972, 0.8464, 0.6069], ["O", 0.4862, 0.4284, 0.8849], ["O", 0.1136, 0.2702, 0.7202], ["O", 0.5505, 0.7756, 0.5192], ["Al", 0.8153, 0.2228, 0.6904], ["Al", 0.4393, 0.0025, 0.7252], ["O", 0.783, 0.2315, 0.7472], ["O", 0.2685, 0.7308, 0.577], ["O", 0.12, 0.9206, 0.8261], ["Al", 0.1247, 0.3818, 0.9238], ["O", 0.7984, 0.5084, 0.9533], ["O", 0.4556, 0.1833, 0.5169], ["O", 0.4451, 0.6202, 0.7504], ["O", 0.5444, 0.6298, 0.833], ["O", 0.6794, 0.2241, 0.6593], ["O", 0.4663, 0.9504, 0.4634], ["O", 0.9478, 0.8071, 0.9618], ["O", 0.8653, 0.8136, 0.7305], ["Al", 0.8132, 0.7591, 0.6806], ["O", 0.4566, 0.0492, 0.7793], ["Al", 0.5983, 0.0926, 0.6401], ["Al", 0.6866, 0.8503, 0.5116], ["Al", 0.4662, 0.3001, 0.584], ["O", 0.9723, 0.4558, 0.4765], ["O", 0.6199, 0.6166, 0.4388], ["Al", 0.0231, 0.8678, 0.739], ["O", 0.2913, 0.765, 0.4747], ["O", 0.3099, 0.038, 0.9435], ["O", 0.6142, 0.1316, 0.9836], ["Al", 0.384, 0.4653, 0.7549], ["Al", 0.359, 0.4906, 0.6529], ["O", 0.4842, 0.9249, 0.8896], ["Al", 0.7724, 0.066, 0.5656], ["O", 0.3672, 0.829, 0.8091], ["Al", 0.0984, 0.0845, 0.8194], ["O", 0.1917, 0.0931, 0.5539], ["O", 0.0297, 0.0938, 0.6241], ["O", 0.0892, 0.9082, 0.6897], ["O", 0.9831, 0.9402, 0.4681], ["Al", 0.9881, 0.4424, 0.5299], ["O", 0.5822, 0.3638, 0.5506], ["O", 0.4745, 0.3844, 0.6326], ["O", 0.0866, 0.8529, 0.5516], ["O", 0.7371, 0.9587, 0.9492], ["O", 0.0227, 0.4737, 0.8929], ["Al", 0.2502, 0.9268, 0.6797], ["Al", 0.2094, 0.7966, 0.8102], ["Al", 0.1015, 0.5906, 0.777], ["O", 0.1126, 0.6316, 0.9842], ["O", 0.119, 0.7574, 0.7633], ["Al", 0.4182, 0.836, 0.4977], ["Al", 0.2816, 0.1361, 0.8955], ["Al", 0.6438, 0.9481, 0.9033], ["O", 0.6133, 0.1118, 0.4321], ["O", 0.1205, 0.6227, 0.4439], ["Al", 0.864, 0.5385, 0.9065], ["O", 0.3153, 0.3187, 0.5628], ["O", 0.8035, 0.9743, 0.7886], ["Al", 0.838, 0.0264, 0.8432], ["Al", 0.3686, 0.7653, 0.6176], ["O", 0.3799, 0.8524, 0.7056], ["O", 0.9342, 0.9355, 0.8811], ["O", 0.2247, 0.4839, 0.7719], ["O", 0.7004, 0.0503, 0.867], ["O", 0.5034, 0.1399, 0.5957], ["Al", 0.9717, 0.9313, 0.5202], ["Al", 0.8089, 0.5446, 0.8034], ["Al", 0.0414, 0.603, 0.8591], ["O", 0.8839, 0.3593, 0.6793], ["O", 0.3723, 0.9462, 0.5397], ["O", 0.9339, 0.6832, 0.8905], ["O", 0.8622, 0.6098, 0.6667], ["Al", 0.5931, 0.4807, 0.8502], ["O", 0.6501, 0.7683, 0.6735], ["O", 0.6537, 0.0074, 0.5317], ["O", 0.4253, 0.3293, 0.7821], ["Al", 0.3838, 0.3859, 0.923], ["O", 0.2283, 0.4809, 0.6231], ["Al", 0.1682, 0.4163, 0.7231], ["Al", 0.8304, 0.5706, 0.6103], ["Al", 0.8676, 0.8223, 0.9159], ["O", 0.2467, 0.2611, 0.4762], ["Al", 0.4979, 0.7295, 0.7039], ["Al", 0.643, 0.8278, 0.6213], ["Al", 0.1658, 0.1352, 0.7386], ["Al", 0.6225, 0.3792, 0.6595], ["O", 0.9765, 0.6669, 0.5929], ["O", 0.4505, 0.2995, 0.9611], ["O", 0.972, 0.5515, 0.8113], ["O", 0.8915, 0.8624, 0.6432], ["O", 0.8371, 0.86, 0.5432], ["O", 0.2179, 0.158, 0.7911], ["Al", 0.4681, 0.9602, 0.8317], ["O", 0.2658, 0.9065, 0.6261], ["Al", 0.7007, 0.3769, 0.7533]]}, "definitions": "The barrier for holes is the channel's valence edge less the insulator's, and that for electrons is the insulator's conduction edge less the channel's. By our own rule, the glass's valence edge passes over one filled level for every 20 anions, which in oxides usually puts it 0.2 to 0.7 eV under the highest, and with nitrogen can put it further. Its conduction edge passes over up to as many empty levels that are spread over fewer than ten atoms.", "notes_on_the_results": {"why_null": "The main method's barriers for holes are left null, as their mean misses the measurements on this pair by over 1 eV. So are any other method's that miss by as much, and any estimate that is made from them."}, "run_times": ["r²SCAN and HSE06 on the channel's crystal in our DFT code (8 atoms): 26 s on 16 vCPUs (Intel Xeon).", "melt, quench and vibrations of the glass with PET-MAD, 6 runs (125 atoms): 1,840 to 2,189 s each on 4 vCPUs (Intel Xeon).", "r²SCAN relaxation of the glass in our DFT code, 6 runs (125 atoms): 111 to 282 s each on 16 vCPUs (AMD EPYC, Intel Xeon).", "levels of the glass in our DFT code, once with HSE06 and twice with dielectric-dependent PBE0, 6 runs (125 atoms): 141 to 354 s each on 16 vCPUs (AMD EPYC, Intel Xeon).", "melt and quench of the insulator on the channel with PET-MAD, 10 runs (239 atoms): 743 to 2,150 s each on 16 vCPUs (AMD EPYC, Intel Xeon).", "r²SCAN dynamics of the stack in our DFT code, 390 runs (239 atoms): 314 to 3,130 s each on 16 vCPUs (AMD EPYC, Intel Xeon).", "r²SCAN relaxation of the stack in our DFT code, 20 runs (239 atoms): 70 to 174 s each on 16 vCPUs (AMD EPYC, Intel Xeon)."]}